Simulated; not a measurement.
{"formula": "CaGa2Se4", "space_group": "I422", "property": "self-trapping of a carrier as a small polaron", "of": {"carrier": "hole"}, "method": {"name": "r²SCAN+rVV10 supercell at one k-point, searched from several distortions in PBEsol, with the carrier's self-interaction avoided by taking its energy from an orbital of the distorted, neutral cell and its forces from a run with a twentieth of it, and corrected for the cell's size", "program": "VASP 6.6.1, with our DFT code for the permittivities, and pydefect 0.10.1 for the correction", "known_error": "In 34 cases in oxides and halides, of which only three were free holes, it agreed with measurement on whether a carrier traps itself."}, "notes": ["A starting distortion around a single atom was calculated for Se, and for no other element.", "The remaining notes are on the crystal's structure and ground state.", "The gap in r²SCAN+rVV10 is typically 20 to 30% too narrow, by our tests."], "values": {"trapping_energy_eV": 0.0}, "structure": {"cell": {"a": 7.487, "c": 6.196}, "sites": [["Ca", "2a", 0, 0, 0], ["Ga", "4c", 0, 0.5, 0], ["Se", "8j", 0.1749, 0.6749, 0.25]], "relaxed_in": "r²SCAN+rVV10", "starting_structure": "a calculated one from the Alexandria database"}, "ground_state": {"method": "r²SCAN+rVV10", "program": "our DFT code", "energy_above_hull_meV_per_atom": 34, "magnetic_order": "none"}, "notes_on_the_results": {"notes": ["The supercell has 56 atoms, and its images lie 12.3 Å apart. In that cell, at one mean-value k-point, away from Γ, VASP relaxed three starting distortions with PBEsol, and then with r²SCAN+rVV10 the lowest that stayed localised and the likeliest that didn't. In r²SCAN+rVV10, at that k-point, the undistorted cell's highest filled orbital is 93% on Se, counting only what lies within spheres about the atoms.", "No self-trapped hole was found. Held on a single Se (one with 2 Ca and 2 Ga neighbours), it costs 0.16 eV more than a free hole at the valence-band top, and is on the verge of spreading out. So the trapping energy is given as 0. A large polaron, wider than the cell, isn't ruled out.", "The remaining notes are on the crystal's structure and ground state.", "The crystal lies 34 meV per atom above another structure of this formula, a measured one (COD 1537523) in space group Fddd."]}, "run_times": {"this_property": ["Our DFT code, r²SCAN single point, 2 runs (7 atoms): 6 s (45 k-points) and 11 s (6×6×6 k-mesh) on 4 vCPUs (AMD EPYC).", "Our DFT code, r²SCAN single point with band energies, 3 runs (7 atoms, 45 k-points): from 8 s (bands at 21 k-points) to 14 s (bands at 61 k-points) on 4 vCPUs (AMD EPYC), summing to 31 s.", "Our DFT code, r²SCAN DFPT Γ-point phonons, permittivity and Born charges with their ground state (7 atoms, 5×5×5 k-mesh, further k-points of its own for the field's response): 53 s on 16 vCPUs (Intel Xeon).", "pydefect, finite-size charge corrections, 3 runs: 2 to 3 s each on 4 vCPUs, summing to 8 s."]}}